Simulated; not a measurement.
{"formula": "SrPt2GaSn", "space_group": "P2_1/m", "property": "plasma frequency and Fermi velocity", "method": {"name": "r²SCAN", "program": "The DFT code and BoltzTraP2 26.3.1", "known_error": "In our tests on 28 metals, its plasma frequencies missed the measured ones by 13% in the median and were mostly too high, most of all in the magnets Fe and FeSn, at 1.7 and 2.6 times the measured."}, "notes": ["BoltzTraP2 interpolated the bands from 1901 irreducible k-points. The sums over the Fermi surface are at 300 K, without spin–orbit coupling. The plasma frequency is Drude's, unscreened. All electrons are taken to have one mean free path λ, which isn't calculated. Correlations that make electrons heavier are left out."], "structure": {"cell": {"a": 4.683, "b": 4.583, "c": 10.118, "beta": 92.08}, "sites": [["Sr", "2e", 0.2349, 0.25, 0.256], ["Pt", "2e", 0.2711, 0.25, 0.6087], ["Pt", "2e", 0.8097, 0.25, 0.0031], ["Ga", "2e", 0.7619, 0.25, 0.5023], ["Sn", "2e", 0.2993, 0.25, 0.8726]], "relaxed_in": "r²SCAN", "starting_structure": "a calculated one from the Open Quantum Materials Database"}, "values": {"plasma_frequency_eV": 4.18, "rms_fermi_velocity_1e5_m_per_s": 5.11, "resistivity_times_mean_free_path_1e-16_ohm_m2": 15.3, "lowest_plasma_frequency_eV": 3.43, "highest_plasma_frequency_eV": 4.75, "resistivity_times_mean_free_path_along_best_axis_1e-16_ohm_m2": 11.9, "resistivity_times_mean_free_path_along_worst_axis_1e-16_ohm_m2": 23.4}, "ground_state": {"method": "r²SCAN", "program": "dft", "energy_above_hull_meV_per_atom": 24, "magnetic_order": "none"}, "notes_on_the_results": {"notes": ["The plasma frequency is 4.75 eV along b, 4.24 at 11° from a and 3.43 at 11° from the normal to the ab plane, with a root mean square of 4.18. On their own k-mesh, these sums have 0.56 states per eV and atom at the Fermi level.", "The resistivity times λ is 11.9 × 10⁻¹⁶ Ω m² along b, 14.4 at 5° from a and 23.4 at 5° from the normal to the ab plane, with a harmonic mean of 15.3."]}, "run_times": {"this_property": ["r²SCAN single point with band energies, 8 runs (10 atoms, 200 k-points): from 16 s (bands at 105 k-points) to 36 s (bands at 950 k-points) on 16 vCPUs (AMD EPYC), summing to 3.7 min.", "BoltzTraP2, band interpolation and Boltzmann transport, 4 runs (10 atoms): from 6 s (9 bands, 105 irreducible k-points) to 17 s (8 bands, 1,901 irreducible k-points) on 4 vCPUs (AMD EPYC), summing to 40 s.", "Together these used 62 vCPU-minutes."]}}